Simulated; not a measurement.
{"film": "amorphous MgSiO₃", "guest": "Ag", "charge": "0", "method": "Plane-wave PAW DFT in our DFT code, at Γ, in fixed periodic cells with one added atom of the guest. Many starts were proposed by a learned potential, and r²SCAN found every structure here, with a cutoff of 330 eV, coarse grids and a held total spin. Energies are single points at those structures, with a free spin and the program's search for lower electronic states, in r²SCAN, r²SCAN+rVV10 and PBEsol at 570 eV, and in HSE06 and DD-PBE0 at 510 eV. (The cutoffs are smooth, and the program's warnings quote their upper ends, 10% higher.) Another method may prefer another site, spin or path than r²SCAN's. DD-PBE0 is PBE0 with 1/ε∞ of exact exchange, here 0.4. A full shell with a wide gap was tested for a magnetic state only in r²SCAN. There is no spin–orbit coupling, and no thermal or zero-point term. A cell's highest filled and lowest empty Kohn–Sham levels are given where they lie at the guest, shifted for its images, which can put them outside the gap.", "cells": "The film is modelled by 5 periodic cells, with no surface, which were chosen from 8 for a low energy and a wide gap. They were quenched from the melt, with springs to keep hot anions from pairing: 5 by the learned potential NEP89, under 1 GPa, at a median of about 9 K/ps. The learned potential PET-MAD-S 1.6 then annealed each briefly and kept whichever of 210 or more local disturbances lowered it, and r²SCAN+rVV10 relaxed it to zero stress. This record uses 2 of them.", "check_against_measurements": "This film and charge haven't been checked. In the method's main check, which it missed, singly charged ions' barriers in SiO₂ and As₂Se₃ were about a quarter too low. Six looser comparisons were from 56% too low to 31% too high, and four disputed or doubtful measurements were missed by factors of 2 to 9.", "known_errors": "Cells' barriers scatter by a median 21% of their mean. A missed chain leaves a barrier too high, and a missed site too low. Searched twice as hard from another seed, 11 barriers under 2.8 eV moved by a mean of 7% (37% at worst). Higher ones are usually too high: 11 moved by a mean of 12% (39% at worst), mostly downwards. The RPA, at r²SCAN's structures, differed from 113 full shells' barriers by a mean of 4%, and VASP's r²SCAN from 14 barriers by 1%. In cells four times as large, 9 barriers at charge +1 moved by a mean of 1.4%, and 3 other saddles weren't found again. Real films have rarer and deeper traps, and other defects, than a few small cells do.", "film_alone": {"atoms_in_a_cell": {"Mg": 22, "O": 66, "Si": 22}, "density_g_per_cm3": 2.81, "r²SCAN_permittivity_at_Γ_as_a_median_of_three_cells": {"static": 7.14, "optical": 2.53}, "gap_at_Γ_eV": {"r²SCAN": 4.49, "r²SCAN+rVV10": 4.39, "PBEsol": 3.8, "HSE06": 5.57, "DD-PBE0": 7.84}}, "definitions": "A cell's barrier is the highest top on the lowest chain of hops found that takes the guest from its lowest site to a site at least 10 Å away, and counts from the lowest site. The search, in r²SCAN, pulled the guest from the low sites in many directions, ran elastic bands between some of them, converged the saddles that mattered, and relaxed to both sides of each. The other methods were run only at the first site and r²SCAN's one or two highest tops, so they can miss their own highest. It's that atom's own barrier, with no field and no other defect. The charge is the whole cell's, and the barrier has no correction for its images. The film's strain energy is that of its atoms as they stand, with the guest taken away, over the untouched film. Its lasting change compares the last site with the first, each emptied and relaxed. Two of the film's atoms count as bonded up to 0.33 Å over their covalent radii's sum, unless both are Si, Ge, B or P and they share two or more N, O or C neighbours. A bond is listed as broken or made only if their distance also changes by over 0.5 Å, and a metal's contacts with metals, Si or Ge aren't listed.", "this_charge's_mean_energy_over_the_stablest_at_mid-gap_eV": {"r²SCAN": 1.25, "HSE06": 1.63}, "mean_barrier_eV": {"r²SCAN": 2.05, "r²SCAN+rVV10": 2.03, "PBEsol": 1.86, "HSE06": 2.12, "DD-PBE0": 2.2}, "methods_spread_percent_of_r²SCAN's": 17, "methods_agree_on_the_cells'_order": true, "rates": {"about": "log₁₀ of the rate a second of such a move, from each method's mean barrier, with an assumed prefactor of 10¹³ a second, no field, and the film and the charge unchanged. An error of 0.2 eV is 1.5 powers of ten at 400 °C.", "100 °C": {"r²SCAN": -14.7, "r²SCAN+rVV10": -14.4, "PBEsol": -12.1, "HSE06": -15.6, "DD-PBE0": -16.7, "r²SCAN's_slowest_and_fastest_cells": [-17.0, -12.5]}, "400 °C": {"r²SCAN": -2.3, "r²SCAN+rVV10": -2.2, "PBEsol": -0.9, "HSE06": -2.9, "DD-PBE0": -3.5, "r²SCAN's_slowest_and_fastest_cells": [-3.6, -1.1]}}, "by_cell": {"cell 1": {"search": "270 pulls and 14 bands met 53 sites and 17 converged saddles, in 8,613 force calls, of which the last 3,988 gained little or nothing.", "barrier_eV": {"r²SCAN": 1.89, "r²SCAN+rVV10": 1.85, "PBEsol": 1.65, "HSE06": 1.96, "DD-PBE0": 2.17}, "r²SCAN": {"lowest_site": {"film's_bonds_changed": {"broken": {"Mg–O": 2}, "made": {"Mg–O": 3}}, "neighbours_Å": "O 2.38, O 2.42, O 2.55, Mg 2.74, Mg 3.25", "guest's_Bader_charge_e": 0.01, "cell's_moment_μB": 1.0, "guest's_Hirshfeld_moment_μB": 0.37, "highest_filled_level": {"over_the_film's_valence_edge_eV": 2.62, "share_on_the_guest": 0.39}, "lowest_empty_level": {"over_the_film's_valence_edge_eV": 3.64, "share_on_the_guest": 0.32}, "film's_strain_energy_eV": 0.91, "atoms_within_3.6_Å_of_the_guest_xyz": "O 1.31 -1.89 0.62; O -1.09 -0.05 -2.16; O 2.30 1.08 0.29; Mg -0.84 2.60 -0.13; Mg 0.57 -1.81 2.34; O -1.43 -1.94 1.88; O 1.35 -0.03 2.82; Mg -2.51 -0.36 2.03; O 0.61 3.02 1.13; Mg -2.70 -1.36 -1.68; Si 2.15 2.54 0.99; Mg 0.54 -0.05 -3.48; O -1.03 -3.01 -1.55; Si -2.12 1.18 -2.58; Mg 3.44 0.19 -1.02"}, "highest_top": {"distance_from_the_lowest_site_Å": 9.5, "film's_bonds_changed_since_then": {"broken": {"Mg–O": 12}, "made": {"Mg–O": 12}}, "neighbours_Å": "O 2.30, O 2.34, O 2.39, O 2.64", "guest's_Bader_charge_e": 0.42, "cell's_moment_μB": 1.0, "guest's_Hirshfeld_moment_μB": 0.2, "film's_strain_energy_eV": 1.12, "atoms_within_3.6_Å_of_the_guest_xyz": "O -1.38 -1.78 -0.49; O 1.39 1.88 -0.08; O -1.08 1.21 1.75; O 0.82 0.64 -2.43; Si -1.09 -0.10 2.66; O -1.25 -1.61 2.03; Si 1.96 1.41 -1.57; Si -1.20 -2.70 0.82; O -3.12 0.66 -0.65; Si -1.40 -2.07 -2.08; O -1.61 -0.63 -2.82; O 3.09 0.27 -1.43; Si 2.30 2.26 1.23; O 2.86 0.77 1.82; Mg 1.28 -1.13 -3.12; Mg -0.82 1.26 -3.22"}, "hops": [{"top_eV": 1.09, "top_is": "the highest point of a pull or a band, as no saddle converged", "neighbours_at_the_top_Å": "O 2.34, O 2.41, Mg 2.69, Mg 2.88", "next_site_eV": 0.59, "neighbours_there_Å": "O 2.29, O 2.45, Mg 2.65, Mg 3.18", "guest_moves_Å": 0.6, "film's_largest_move_Å": 1.0, "lesser_sites_passed": 1}, {"top_eV": 1.51, "top_is": "a site with next to no barrier beside it", "neighbours_at_the_top_Å": "O 2.35, O 2.44, Mg 2.48, O 2.56", "next_site_eV": 0.71, "neighbours_there_Å": "O 2.57, O 2.58, O 2.65, Mg 2.71", "guest_moves_Å": 4.9, "film's_largest_move_Å": 0.3, "lesser_sites_passed": 1}, {"top_eV": 1.63, "neighbours_at_the_top_Å": "O 2.41, O 2.60, O 2.64, O 2.66", "next_site_eV": 1.01, "neighbours_there_Å": "O 2.29, O 2.70, O 2.70, Si 2.89", "guest_moves_Å": 3.9, "film's_largest_move_Å": 0.4}, {"top_eV": 1.77, "neighbours_at_the_top_Å": "O 2.39, O 2.60, Si 2.96", "next_site_eV": 1.52, "neighbours_there_Å": "O 2.41, O 2.58", "guest_moves_Å": 0.2, "film's_largest_move_Å": 2.6, "lesser_sites_passed": 1}, {"top_eV": 1.89, "neighbours_at_the_top_Å": "O 2.30, O 2.34, O 2.39, O 2.64", "next_site_eV": 1.35, "neighbours_there_Å": "O 2.28, O 2.30, O 2.46, O 2.52, O 2.59, Mg 2.91", "guest_moves_Å": 3.7, "film's_largest_move_Å": 0.7, "lesser_sites_passed": 2}], "film's_bonds_changed_at_the_end": {"broken": {"Mg–O": 11}, "made": {"Mg–O": 12}}, "lasting_change_in_the_film_eV": 0.5}}, "cell 2": {"search": "143 pulls and 3 bands met 65 sites and 18 converged saddles, in 5,517 force calls, of which the last 3,692 gained little or nothing.", "barrier_eV": {"r²SCAN+rVV10": 2.21, "PBEsol": 2.08, "HSE06": 2.27}, "r²SCAN": {"lowest_site": {"film's_bonds_changed": {"broken": {"Mg–O": 9}, "made": {"Mg–O": 10}}, "neighbours_Å": "O 2.30, Mg 3.31", "guest's_Bader_charge_e": 0.18, "cell's_moment_μB": 1.0, "guest's_Hirshfeld_moment_μB": 0.37, "highest_filled_level": {"over_the_film's_valence_edge_eV": 3.29, "share_on_the_guest": 0.37}, "film's_strain_energy_eV": -0.12, "atoms_within_3.6_Å_of_the_guest_xyz": "O -0.51 0.00 2.24; O 2.31 1.68 -0.17; O -1.31 1.86 -1.75; O -1.32 -2.10 -1.44; O 2.43 -1.65 0.13; O 1.67 -1.43 -2.32; O 0.16 3.22 0.03; Si -1.47 -1.22 2.63; O -0.96 -2.59 1.80; Si 1.60 2.79 0.79; Mg 0.74 0.08 -3.23; Mg -2.42 -2.31 0.24; Mg 0.42 -3.04 -1.64; Si 2.98 -1.36 -1.38; Si -1.19 3.24 -0.92; O 1.30 2.40 2.31"}, "highest_top": {"distance_from_the_lowest_site_Å": 6.4, "film's_bonds_changed_since_then": {"broken": {"Mg–O": 4}, "made": {"Mg–O": 4}}, "neighbours_Å": "O 2.46, Mg 2.53, O 2.55, O 2.57, O 2.60, O 2.65, Mg 2.78", "guest's_Bader_charge_e": 0.09, "cell's_moment_μB": 1.0, "guest's_Hirshfeld_moment_μB": 0.37, "highest_filled_level": {"over_the_film's_valence_edge_eV": 3.18, "share_on_the_guest": 0.37}, "film's_strain_energy_eV": 1.33, "atoms_within_3.6_Å_of_the_guest_xyz": "O 1.52 1.93 0.13; Mg -0.17 -2.51 -0.27; O -0.95 1.79 1.54; O -2.17 -0.54 1.27; O 0.12 0.81 -2.47; O 2.57 -0.59 0.24; O -0.78 -1.69 -2.02; Mg -0.86 2.64 -0.18; Si 2.79 0.97 -0.15; Si -1.97 0.75 2.23; Si 0.00 -0.68 -3.02; O -2.53 2.04 -0.76; Mg 0.92 2.65 2.00; O 1.88 -2.76 -0.87; Mg 1.44 2.24 -2.23; O -2.15 -2.83 0.16"}, "hops": [{"neighbours_at_the_top_Å": "O 2.46, Mg 2.53, O 2.55, O 2.57, O 2.60, O 2.65, Mg 2.78", "next_site_eV": 0.14, "neighbours_there_Å": "O 2.51, O 2.67", "guest_moves_Å": 8.5, "film's_largest_move_Å": 0.7, "lesser_sites_passed": 5}, {"top_eV": 0.36, "neighbours_at_the_top_Å": "O 2.30, O 2.50, Mg 2.85", "next_site_eV": 0.15, "neighbours_there_Å": "O 2.30, Mg 3.21", "guest_moves_Å": 2.7, "film's_largest_move_Å": 0.3}], "film's_bonds_changed_at_the_end": {"broken": {"Mg–O": 4}, "made": {"Mg–O": 2}}, "lasting_change_in_the_film_eV": 0.05}}}, "doubts": ["Some of these results are doubtful; see the notes after them."], "notes_on_the_results": {"doubts": ["At the highest top in cell 1, in PBEsol, an electron lies in the film, away from the guest.", "At the highest top in cell 1, the program questions the state or energy in HSE06 (gap_may_close)."]}, "run_times": ["further relaxations at one charge, in r²SCAN at the searches' cutoff, in our DFT code, 2 runs (111 atoms): 67 to 93 s each on one H100.", "a stretch of the search for hops, in r²SCAN at the searches' cutoff, in our DFT code, 2 runs (111 atoms): 906 to 1,453 s each on one H100.", "bands that could complete a lower chain, in r²SCAN at the searches' cutoff, in our DFT code (111 atoms): 45 s on one H100.", "single points in r²SCAN, with the search for lower states, in our DFT code, 7 runs (110 to 111 atoms): 97 to 529 s each on 8 vCPUs (AMD EPYC 9755).", "single points in r²SCAN, then r²SCAN+rVV10, then PBEsol, with the search for lower states, in our DFT code, 5 runs (111 atoms): 182 to 248 s each on 8 vCPUs (AMD EPYC 9755).", "single points in HSE06, then DD-PBE0, with the search for lower states, in our DFT code, 5 runs (111 atoms): 22 to 30 s each on one H100.", "relaxations of the film with the guest taken out, in r²SCAN at the searches' cutoff, in our DFT code, 2 runs (110 atoms): 114 to 204 s each on 4 vCPUs (AMD EPYC 9755)."]}